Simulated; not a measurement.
{"formula": "Mg2RhIn2", "space_group": "I4_1/amd", "property": "optical response and colour of a metal", "method": {"name": "r²SCAN", "program": "dft", "known_error": "In our tests on 21 metals, its reflectance near 633 nm missed the measured one by 4 percentage points in the median, but by 19 to 28 in copper, TiN and AuAl₂, and in an earlier test by 38 in VN."}, "notes": ["The spectrum is that of independent particles, without local fields or spin–orbit coupling. The free electrons' damping isn't calculated, but taken as 0.1 eV. The transitions between bands are smeared by 0.1 eV, and their lifetimes, which would smooth peaks and dips, are left out.", "A reflectance is a flat surface's at normal incidence, and the colour is that of its mirror reflection in daylight. They and ε are means over polarisations. The film is free-standing and has that mean ε, and the sunlight is AM1.5G. The sphere is far smaller than the wavelength, and a value for a range is a mean over photon energy. The dip is the lowest clear local minimum from 390 to 750 nm, and its place is only rough.", "The lowest plasmon is taken as the first energy at which ε₁ rises through zero with an ε₂ under 2, or under 5 if that zero is sharp. The strongest peak of energy loss can lie far higher. Over 8 eV ε₁ often grazes zero, so the plasmon can be many eV wide, and another zero could have counted. Its energy hasn't been tested against measurement."], "values": {"unscreened_plasma_energy_of_free_electrons_eV": 5.83, "least_unscreened_plasma_energy_over_polarisations_eV": 4.5, "polarisation_of_plasmon_and_onset": "across c", "lowest_plasmon_eV": 11.77, "interband_onset_eV": null, "reflectance_percent": {"450 nm": 59, "550 nm": 59, "633 nm": 64, "650 nm": 64}, "permittivity_at_633_nm": {"ε1": -8.9, "ε2": 17}, "dip_in_reflectance": {"wavelength_nm": 390, "reflectance_percent": 53}, "interband_ε2": {"0.5 eV": 63, "0.75 eV": 33, "1 eV": 25, "1.25 eV": 23, "1.5 eV": 20, "2 eV": 16, "3 eV": 10, "5 eV": 4.6}, "plasmonic_quality_−ε1/ε2_at_633_nm": 0.52, "colour_CIELAB": {"L*": 81, "a*": 3, "b*": 2, "C*": 4}, "sunlight_absorbed_by_an_opaque_piece_percent": 32, "daylight_through_a_10_nm_film_percent": 28, "width_of_hyperbolic_range_eV": 0.0, "absorption_of_a_small_sphere_in_water_um2_per_um3": {"400 to 700 nm": 19, "700 to 1350 nm": 4.8}, "mean_interband_ε2_from_800_to_2500_nm": 30}, "structure": {"origin_choice": 2, "cell": {"a": 4.534, "c": 20.536}, "sites": [["Mg", "8e", 0, 0.25, 0.1934], ["Rh", "4a", 0, 0.75, 0.125], ["In", "8e", 0, 0.25, 0.0511]], "relaxed_in": "r²SCAN", "starting_structure": "a calculated one from the Alexandria database"}, "ground_state": {"method": "r²SCAN", "program": "dft", "energy_above_hull_meV_per_atom": 91, "magnetic_order": "none"}, "notes_on_the_results": {"notes": ["The free electrons' plasma energy is 5.83 eV (6.4 across c and 4.5 along c). The plasmon is given for light polarised across c, where the crystal conducts best. With the transitions between bands, the lowest plasmon lies at 11.77 eV, where that polarisation's ε₁ rises through zero and ε₂, with the free electrons' part, is 0.78.", "For light polarised across c, the ε₂ of the transitions between bands is already over 1 at 0.3 eV, the lowest energy that is looked at, so no onset is given. A clear window, in which it stays under 1 just above the plasmon, is looked for only where the plasmon lies under 5 eV.", "At 633 nm, depending on the polarisation, it reflects 62% across c and 66% along c, a contrast of 4 points.", "The absorption of a small sphere of it in water has no strong, clear peak between 0.5 and 5 eV, but rises to 114 μm² per μm³ by 5 eV. The sphere's plasmon needs ε₁ near −3.5 and a small ε₂."]}, "run_times": {"this_property": ["r²SCAN single point with independent-particle optics (10 atoms, 400 k-points, 200-point k-mesh for the optics, 137 bands, k·p interpolation between the k-points): 97 s on 4 vCPUs (Intel Xeon)."]}}